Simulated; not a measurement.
{"formula": "AgCuInGaTe4", "space_group": "I-4", "property": "point defect", "of": {"defect": "interstitial H"}, "method": {"name": "r²SCAN+rVV10 supercell at one k-point, searched from several starting structures in PBEsol, corrected for its size, and set against HSE06's band edges", "program": "VASP 6.6.1, with our DFT code for the band edges and the permittivity, and pydefect 0.10.1 for the correction", "known_error": "Hydrogen's levels were 0.07 eV from measured ones on average in eight semiconductors; formation energies were 0.5 eV off for Schottky and Frenkel pairs, nearly all in halides, and a like calculation of neutral oxygen vacancies was 0.8 eV off."}, "notes": ["Charges from +1 to −1 were calculated, in a supercell of 48 atoms whose images lie 11.6 Å apart. There, at one mean-value k-point, away from Γ, VASP relaxed eleven defect structures with PBEsol, and then, with r²SCAN+rVV10, the best at each charge that the defect held. A relaxation stops, often at its first step in the second functional, once it is predicted to gain under 4 meV more in the first or 8 meV in the second, and that gain is counted. One that runs out of steps may have up to 50 meV left. The size correction (after Kumagai and Oba) uses a static permittivity of 12.8 to 13.4 by axis.", "H₂ is taken as no richer than at 1000 K and 1 bar, and all else is at 0 K.", "Only its likeliest places were calculated, so a lower one may have been missed. Only the nearest neighbours are listed, so longer bonds may be left out.", "The remaining notes are on the crystal's structure and ground state.", "r²SCAN+rVV10 puts Cu's and Ag's filled d levels too high, so such a compound's gap is typically 0.6 to 1.1 eV too narrow, and can close.", "With spin–orbit coupling a gap in r²SCAN+rVV10 is usually too narrow, so it needn't be nearer the real one than the gap without."], "values": {"host_band_gap_eV": 1.1, "stable_charges": [1, -1], "transition_levels": [{"charges": "+1/-1", "above_valence_band_eV": 0.57, "below_conduction_band_eV": 0.53}], "formation_energy_with_fermi_level_at_valence_band_top_eV": {"+1": 1.33, "0": 2.35, "-1": 2.47}, "formation_energy_with_fermi_level_in_mid_gap_eV": 1.88, "growth_for_these_energies": {"favours_the_defect": "most", "chemical_potentials_from_elements_at_0_K_eV": {"H": -0.71}, "in_equilibrium_with": ["H₂ gas at 1000 K and 1 bar"]}}, "structure": {"cell": {"a": 6.256, "c": 12.25}, "sites": [["Ag", "2a", 0, 0, 0], ["Cu", "2c", 0, 0.5, 0.25], ["In", "2d", 0, 0.5, 0.75], ["Ga", "2b", 0, 0, 0.5], ["Te", "8g", 0.2241, 0.2581, 0.3744]], "relaxed_in": "r²SCAN+rVV10", "starting_structure": "a calculated one from the Materials Project"}, "ground_state": {"method": "r²SCAN+rVV10", "program": "our DFT code", "energy_above_hull_meV_per_atom": 5, "magnetic_order": "none"}, "notes_on_the_results": {"notes": ["Aligned by the mean electrostatic potential, HSE06's valence-band top lies 0.35 eV below r²SCAN+rVV10's, and its conduction-band bottom 0.18 eV above r²SCAN+rVV10's, whose gap is 0.57 eV with the supercell's settings. These values leave out spin–orbit coupling, which narrows the ground state's gap by 0.18 eV. Unless it is said below, a deep level stays put while those edges move, so its depth changes by that edge's shift.", "The level (+1/−1) takes more than one electron at once (negative U), and there the charge 0 lies 0.45 eV higher.", "At a charge of +1, it has 1 Cu at 1.74 Å and 1 Te at 1.78 Å. At a charge of −1, it has 1 Ga at 1.60 Å, and one Ga atom has moved 1.1 Å towards it."]}, "run_times": {"this_property": ["Our DFT code, r²SCAN single point, 2 runs (8 atoms): 13 s (36 k-points) and 27 s (144 k-points) on 4 vCPUs (Intel Xeon Platinum 8488C).", "Our DFT code, r²SCAN single point with band energies, 3 runs (8 atoms): from 14 s (5×5×5 k-mesh, bands at 3 k-points) to 46 s (75 k-points, bands at 4 k-points) on 4 vCPUs, summing to 1.7 min.", "Our DFT code, HSE06 single point with band energies (8 atoms, 75 k-points, bands at 1 k-point): 69 s on 16 vCPUs (Intel Xeon).", "Our DFT code, r²SCAN DFPT Γ-point phonons, permittivity and Born charges with their ground state (8 atoms, 144 k-points, further k-points of its own for the field's response): 2.8 min on 16 vCPUs (Intel Xeon).", "pydefect, finite-size charge corrections, 12 runs: 2 to 5 s each on 4 vCPUs (AMD EPYC), summing to 47 s.", "Its runs, timed or not, include those on the perfect crystal, and any on an element, but not those behind its hull of competing phases."]}}